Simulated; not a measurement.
{"material": "amorphous SiO₂/largely crystalline HfO₂ with an oxide layer of 75% Ge and 25% Ba", "family": "dipole layers between amorphous silica and largely crystalline hafnia", "design": {"dopant": "Ba", "codopant": "Ge", "share": 75}, "added_cations_1e14_per_cm2": {"Ba": 1.81, "Ge": 5.44}, "method": "Learned potentials made this structure. NEP89 quenched the two films, and PET-MAD relaxed them, and then, with every mass set to 25 u, melted the middle of the stack at 5000 K, held it at 3200 K for 4.5 ps, cooled it to 1400 K in 9 ps and then to 100 K, and relaxed it. r²SCAN at 500 eV (PAW, Γ point, dipole correction) then relaxed it for up to 12 steps, towards 0.12 eV/Å. Atoms tagged 0 stayed where the potentials put them, and those tagged 2 moved as one body. The undoped stacks' and crystalline oxides' values were calculated beforehand in the DFT code, with the same PAW files. A threshold shift is the vacuum step of a blank, which is the same stack with a layer of HfO₂, less this stack's.", "check_against_measurements": "This method missed its check: for six elements, differences between mean shifts were 0.32 V off, where 0.25 was allowed and predicting no change gives 0.44. That supports a large change's direction, and not its size. The other quantities are unchecked. No measured shift was compared for Ba. No measured shift was compared for Ge.", "limits": "There is no silicon channel, gate metal or fixed charge, and the layer was put at the interface by hand. The potentials have no explicit long-range electrostatics. PET-MAD's energies favour large dipoles more than r²SCAN's do, so it probably exaggerates differences between layers. The slab's free faces can set its gap. The melt's height is fixed by an assumed volume for each oxide, which the added thickness mostly repeats.", "note": "This is one small glass. Its step scatters from glass to glass by 0.6 to 1.2 V, depending on the layer, so only the mean of many is a prediction. A state's shares are as the DFT code divides it among the atoms, and another division would give other shares.", "zero_of_the_shifts": "The blank only adds HfO₂ to HfO₂, which should shift nothing, yet its vacuum step lies 0.26 ± 0.05 V from that of the stack with no layer, for an unknown cause. So the zero of these shifts is unsure by about that much, and those from the blank were mostly more negative than the measured ones.", "threshold_shift_of_all_cells_V": {"mean": -0.513, "standard_error": 0.077, "cells": 126, "mean_from_the_stack_with_no_layer": -0.243}, "r2SCAN": {"vacuum_step_hafnia_less_silica_eV": -1.224, "slab_gap_eV": 4.104, "highest_filled_state_shares": {"Si": 0.03, "O": 0.95, "Hf": 0.0, "Ge": 0.0, "Ba": 0.01}, "lowest_empty_state_shares": {"Si": 0.0, "O": 0.4, "Hf": 0.6, "Ge": 0.01, "Ba": 0.0}, "threshold_shift_V": -0.304, "largest_force_left_eV_per_angstrom": 0.098, "dopants": {"Ba": {"effective_coordination_number": 6.89, "oxygen_bond_angstrom": 2.891, "share_of_its_oxygens_on_Si": 0.38, "share_of_its_oxygens_on_Hf": 0.46}, "Ge": {"effective_coordination_number": 4.29, "oxygen_bond_angstrom": 1.774, "share_of_its_oxygens_on_Si": 0.38, "share_of_its_oxygens_on_Hf": 0.54}}, "Si_O_Si_bridges": 42, "oxygens_on_one_Si": 12, "O_O_bonds": 0}, "structure_from_the_learned_potentials": {"cell_angstrom": [10.5, 10.5, 29.0], "elements": "Si O O O O O O O O O Si O Si O O Si Si Si O O O O Si O O O O O Si O O Si O O O Si Si O O O O O O O O Si O Si O O Si Si Si O Si Si Si Si O O Si O O Si O O O Si O O Si O O O Hf Hf Hf O O Hf Hf O O O O Hf O O O Hf O O Hf O O O Hf O O Hf Hf Hf O Hf O O O O Hf O Hf O O O Hf Hf O O O O Hf O Hf O Hf O O O O Hf O O O O O O O Hf O O O O Hf Hf Ge Ge O Ge O O Ba O O O Ba O O Ge Ge O O O O Ge O O", "tags": "1011111110001011000010010010010011111100010010001011111110001100110001112112111111112222111212121212212112212222211121222121221212221121112112221111111111111111111111", "positions_angstrom": [[5.186, 5.16, 12.39], [1.604, 3.578, 8.567], [9.068, 1.764, 9.342], [6.342, 2.265, 12.603], [9.882, 6.372, 11.509], [8.398, 9.78, 9.852], [9.109, 2.751, 11.758], [5.642, 6.352, 11.421], [5.102, 1.343, 10.381], [5.848, 6.997, 8.929], [1.526, 3.075, 7.034], [8.261, 9.441, 5.302], [8.728, 3.076, 10.212], [1.726, 1.472, 6.968], [9.524, 9.063, 12.254], [9.675, 9.189, 13.867], [8.939, 3.014, 5.948], [4.393, 4.19, 6.976], [9.164, 0.213, 7.425], [5.529, 4.785, 5.917], [1.255, 8.614, 10.312], [5.599, 0.946, 6.131], [9.341, 0.075, 5.808], [10.222, 7.682, 14.256], [7.541, 5.536, 7.487], [2.897, 3.779, 6.37], [6.404, 3.922, 18.169], [0.413, 10.182, 5.546], [8.28, 0.438, 8.746], [3.324, 7.588, 11.201], [4.138, 5.215, 8.208], [7.196, 8.347, 5.934], [2.399, 5.243, 10.507], [7.68, 0.256, 12.277], [10.339, 7.052, 8.899], [2.532, 9.054, 11.287], [1.2, 8.029, 8.788], [5.188, 5.647, 16.309], [1.435, 9.415, 7.786], [3.192, 10.084, 5.898], [8.231, 4.339, 5.245], [9.508, 4.436, 9.728], [5.116, 2.912, 7.671], [6.744, 0.899, 8.461], [8.098, 6.592, 9.806], [7.1, 5.345, 5.927], [7.702, 2.66, 6.972], [7.386, 6.855, 8.43], [5.348, 9.148, 10.366], [7.171, 6.848, 5.247], [2.567, 5.192, 8.879], [5.97, 7.64, 10.521], [5.855, 2.617, 11.069], [7.09, 3.199, 10.179], [4.573, 10.41, 9.729], [9.6, 6.057, 9.985], [8.191, 9.465, 11.439], [1.708, 10.411, 6.53], [7.702, 8.119, 7.464], [9.097, 1.572, 5.157], [6.409, 5.567, 15.264], [3.7, 5.527, 12.87], [4.488, 10.1, 8.127], [6.295, 1.896, 7.269], [2.181, 6.744, 8.377], [0.086, 0.029, 14.052], [5.653, 8.899, 5.952], [4.717, 10.113, 6.518], [10.487, 3.394, 6.459], [4.916, 3.875, 11.416], [2.707, 6.213, 11.798], [3.107, 10.277, 10.364], [4.631, 5.884, 23.843], [1.049, 5.846, 20.147], [4.96, 5.713, 18.363], [6.07, 9.387, 22.316], [10.466, 2.39, 18.501], [4.273, 1.029, 19.112], [0.782, 7.526, 18.184], [7.845, 0.664, 19.756], [2.419, 7.473, 19.567], [1.818, 1.198, 18.031], [3.646, 5.926, 20.107], [5.873, 7.631, 18.388], [2.19, 5.886, 23.792], [0.82, 2.386, 22.311], [9.882, 9.386, 23.843], [4.955, 0.637, 22.025], [1.232, 4.079, 18.265], [9.355, 3.927, 15.538], [9.473, 0.624, 18.389], [10.204, 7.636, 22.028], [5.24, 9.665, 18.228], [4.956, 7.635, 22.03], [8.373, 9.418, 14.808], [10.206, 4.137, 22.027], [10.13, 9.212, 18.347], [2.19, 2.386, 23.784], [3.685, 9.947, 16.836], [8.736, 4.134, 23.42], [6.073, 2.386, 22.321], [7.741, 4.131, 19.633], [9.882, 5.885, 23.843], [7.45, 7.635, 19.661], [3.564, 9.155, 19.495], [4.956, 4.135, 22.029], [2.231, 0.634, 21.829], [8.464, 8.205, 17.508], [0.821, 5.887, 22.317], [2.19, 9.39, 23.79], [3.484, 4.134, 23.417], [7.441, 2.389, 23.799], [7.484, 4.131, 21.836], [6.053, 5.043, 13.736], [2.463, 4.258, 19.829], [10.416, 5.635, 18.204], [7.483, 0.641, 21.836], [1.325, 2.331, 20.202], [7.482, 7.636, 21.835], [4.631, 9.385, 23.84], [3.484, 0.634, 23.415], [6.356, 2.414, 20.183], [6.07, 5.885, 22.319], [4.091, 3.72, 18.872], [3.485, 7.634, 23.418], [7.44, 9.389, 23.79], [6.32, 9.502, 20.122], [2.234, 4.137, 21.83], [1.043, 9.452, 20.007], [8.735, 7.635, 23.419], [9.884, 2.384, 23.84], [10.204, 0.635, 22.025], [7.079, 7.054, 15.07], [8.958, 2.463, 19.991], [4.631, 2.383, 23.843], [9.181, 3.902, 17.943], [0.503, 9.758, 16.564], [2.514, 0.415, 19.81], [7.441, 5.887, 23.792], [10.441, 2.191, 16.319], [8.785, 9.212, 19.891], [2.233, 7.635, 21.834], [0.82, 9.386, 22.315], [8.736, 0.635, 23.419], [7.507, 8.457, 16.01], [10.353, 6.276, 13.158], [6.358, 5.794, 20.134], [5.373, 2.405, 18.49], [8.613, 2.264, 14.444], [6.09, 9.388, 16.324], [4.658, 0.052, 13.988], [4.556, 2.16, 16.782], [2.296, 1.192, 15.292], [9.838, 4.789, 13.794], [2.105, 7.496, 15.701], [10.488, 5.529, 16.26], [3.258, 6.756, 17.856], [8.07, 1.901, 12.886], [3.161, 1.122, 16.849], [1.556, 6.508, 12.893], [7.193, 8.215, 11.504], [7.576, 4.598, 15.773], [2.647, 9.477, 12.821], [0.585, 0.714, 15.582], [8.758, 6.029, 19.366], [6.565, 0.87, 18.199]]}, "structure_after_r2SCAN": {"cell_angstrom": [10.5, 10.5, 29.0], "elements": "Si O O O O O O O O O Si O Si O O Si Si Si O O O O Si O O O O O Si O O Si O O O Si Si O O O O O O O O Si O Si O O Si Si Si O Si Si Si Si O O Si O O Si O O O Si O O Si O O O Hf Hf Hf O O Hf Hf O O O O Hf O O O Hf O O Hf O O O Hf O O Hf Hf Hf O Hf O O O O Hf O Hf O O O Hf Hf O O O O Hf O Hf O Hf O O O O Hf O O O O O O O Hf O O O O Hf Hf Ge Ge O Ge O O Ba O O O Ba O O Ge Ge O O O O Ge O O", "tags": "1011111110001011000010010010010011111100010010001011111110001100110001112112111111112222111212121212212112212222211121222121221212221121112112221111111111111111111111", "positions_angstrom": [[5.241, 5.049, 12.27], [1.604, 3.578, 8.567], [9.086, 1.728, 9.342], [6.291, 2.133, 12.482], [10.12, 6.306, 11.316], [8.351, 9.708, 9.762], [9.052, 2.735, 11.7], [5.645, 6.281, 11.344], [5.02, 1.287, 10.314], [5.848, 6.997, 8.929], [1.526, 3.075, 7.034], [8.261, 9.441, 5.302], [8.697, 3.058, 10.155], [1.726, 1.472, 6.968], [9.544, 8.919, 12.041], [9.749, 9.059, 13.64], [8.939, 3.014, 5.948], [4.393, 4.19, 6.976], [9.164, 0.213, 7.425], [5.529, 4.785, 5.917], [1.205, 8.532, 10.262], [5.599, 0.946, 6.131], [9.341, 0.075, 5.808], [10.274, 7.559, 14.051], [7.541, 5.536, 7.487], [2.897, 3.779, 6.37], [6.558, 3.589, 17.804], [0.413, 10.182, 5.546], [8.28, 0.438, 8.746], [3.258, 7.46, 11.155], [4.138, 5.215, 8.208], [7.196, 8.347, 5.934], [2.456, 5.105, 10.5], [7.7, 0.168, 12.178], [10.307, 7.023, 8.729], [2.466, 8.924, 11.264], [1.177, 7.99, 8.731], [5.302, 5.437, 15.984], [1.435, 9.415, 7.786], [3.192, 10.084, 5.898], [8.231, 4.339, 5.245], [9.457, 4.398, 9.612], [5.116, 2.912, 7.671], [6.744, 0.899, 8.461], [8.13, 6.594, 9.793], [7.1, 5.345, 5.927], [7.702, 2.66, 6.972], [7.386, 6.855, 8.43], [5.259, 9.098, 10.399], [7.171, 6.848, 5.247], [2.574, 5.145, 8.878], [5.926, 7.608, 10.501], [5.811, 2.544, 10.969], [7.055, 3.136, 10.099], [4.489, 10.348, 9.728], [9.624, 6.017, 9.849], [8.183, 9.378, 11.339], [1.708, 10.411, 6.53], [7.702, 8.119, 7.464], [9.097, 1.572, 5.157], [6.559, 5.377, 14.99], [3.814, 5.481, 12.861], [4.488, 10.1, 8.127], [6.295, 1.896, 7.269], [2.171, 6.694, 8.397], [0.115, -0.066, 13.74], [5.653, 8.899, 5.952], [4.717, 10.113, 6.518], [10.487, 3.394, 6.459], [4.876, 3.806, 11.286], [2.738, 6.061, 11.791], [3.037, 10.188, 10.383], [4.785, 5.559, 23.471], [1.198, 5.534, 19.782], [5.093, 5.423, 18.026], [6.224, 9.062, 21.944], [10.61, 2.096, 18.152], [4.405, 0.725, 18.758], [0.921, 7.249, 17.831], [7.994, 0.351, 19.385], [2.552, 7.176, 19.213], [1.945, 0.913, 17.681], [3.786, 5.613, 19.751], [6.019, 7.328, 18.049], [2.343, 5.561, 23.42], [0.973, 2.061, 21.939], [10.036, 9.06, 23.47], [5.109, 0.312, 21.653], [1.375, 3.778, 17.912], [9.443, 3.71, 15.304], [9.614, 0.33, 18.032], [10.358, 7.311, 21.656], [5.362, 9.354, 17.889], [5.11, 7.31, 21.657], [8.447, 9.3, 14.571], [10.359, 3.812, 21.655], [10.264, 8.922, 17.96], [2.343, 2.061, 23.412], [3.776, 9.661, 16.522], [8.889, 3.809, 23.048], [6.226, 2.06, 21.949], [7.885, 3.831, 19.26], [10.036, 5.56, 23.47], [7.608, 7.329, 19.296], [3.707, 8.845, 19.161], [5.109, 3.809, 21.656], [2.385, 0.308, 21.457], [8.58, 7.939, 17.15], [0.974, 5.561, 21.944], [2.343, 9.064, 23.417], [3.637, 3.808, 23.045], [7.594, 2.063, 23.426], [7.637, 3.806, 21.464], [6.23, 4.778, 13.493], [2.613, 3.941, 19.461], [10.588, 5.357, 17.859], [7.637, 0.316, 21.464], [1.473, 2.017, 19.842], [7.636, 7.31, 21.463], [4.784, 9.06, 23.468], [3.637, 0.309, 23.042], [6.496, 2.093, 19.814], [6.223, 5.559, 21.946], [4.239, 3.405, 18.508], [3.638, 7.309, 23.046], [7.594, 9.064, 23.417], [6.472, 9.195, 19.756], [2.387, 3.812, 21.458], [1.185, 9.144, 19.639], [8.888, 7.31, 23.047], [10.037, 2.059, 23.468], [10.358, 0.31, 21.652], [7.183, 6.865, 14.688], [9.092, 2.161, 19.63], [4.784, 2.058, 23.471], [9.337, 3.628, 17.601], [0.642, 9.508, 16.191], [2.646, 0.101, 19.445], [7.594, 5.562, 23.419], [10.605, 1.966, 15.991], [8.941, 8.902, 19.527], [2.386, 7.31, 21.462], [0.974, 9.061, 21.943], [8.89, 0.31, 23.047], [7.608, 8.228, 15.677], [10.355, 6.112, 13.015], [6.507, 5.473, 19.766], [5.525, 2.087, 18.123], [8.537, 2.087, 14.348], [6.15, 9.093, 15.985], [4.825, -0.137, 13.738], [4.715, 1.848, 16.423], [2.448, 0.96, 14.962], [9.696, 4.645, 13.538], [2.313, 7.308, 15.351], [10.681, 5.267, 15.92], [3.39, 6.465, 17.524], [8.026, 1.814, 12.772], [3.297, 0.846, 16.516], [1.594, 6.178, 12.92], [7.139, 8.174, 11.478], [7.734, 4.515, 15.626], [2.591, 9.258, 12.814], [0.745, 0.496, 15.257], [8.903, 5.738, 18.999], [6.71, 0.549, 17.832]]}, "run_times": ["melt and quench of 2 cells with the learned potential PET-MAD, 64 runs (166 atoms): 2,185 to 6,612 s each on 4 vCPUs (AMD EPYC, Intel Xeon).", "r²SCAN relaxation, 128 runs (166 atoms): 106 to 1,053 s each on 16 vCPUs (AMD EPYC, Intel Xeon).", "HSE06 single point, 4 runs (166 atoms): 388 to 528 s each on 16 vCPUs (AMD EPYC)."]}